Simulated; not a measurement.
{"formula": "SrHI3O9", "space_group": "P2_1/c", "property": "relaxed structure and ground state", "method": {"name": "vdW-DF3-opt2", "program": "VASP 6.6.1", "in_general": "The crystal is relaxed with density functional theory in VASP, a plane-wave PAW code, using vdW-DF3-opt2, a nonlocal van der Waals functional, with spin. DFT starts from a learned potential's guess (PET-MAD or PET-OMat) where that lies near the starting structure, and from the starting structure too where the guess goes far. A few collinear magnetic orders are tried wherever a moment survives, and the relaxation keeps the starting symmetry unless such an order lowers it. All this is at 0 K, for perfectly ordered crystals, without zero-point energy, spin–orbit coupling or a Hubbard U. VASP gives the energies, forces and stresses, and our own optimiser moves the atoms and the cell, with the stress corrected for the finite cutoff."}, "structure": {"cell": {"a": 7.018, "b": 15.871, "c": 7.298, "beta": 93.44}, "sites": [["Sr", "4e", 0.2426, 0.0422, 0.382], ["H", "4e", 0.0458, 0.6298, 0.8052], ["I", "4e", 0.1488, 0.2297, 0.0342], ["I", "4e", 0.2668, 0.5267, 0.3849], ["I", "4e", 0.3816, 0.6872, 0.8554], ["O", "4e", 0.1141, 0.517, 0.1747], ["O", "4e", 0.1387, 0.1846, 0.2696], ["O", "4e", 0.1588, 0.1618, 0.6253], ["O", "4e", 0.1715, 0.0572, 0.0238], ["O", "4e", 0.1728, 0.6114, 0.7569], ["O", "4e", 0.2159, 0.742, 0.4624], ["O", "4e", 0.4135, 0.218, 0.0175], ["O", "4e", 0.4415, 0.6148, 0.0431], ["O", "4e", 0.4809, 0.0261, 0.8052]], "relaxed_in": "vdW-DF3-opt2", "starting_structure": "a calculated one from the Open Quantum Materials Database", "before_relaxation": {"space_group": "P2_1/c", "cell": {"a": 6.987, "b": 15.782, "c": 7.273, "beta": 93.35}, "sites": [["Sr", "4e", 0.2431, 0.0421, 0.3818], ["H", "4e", 0.044, 0.6308, 0.8079], ["I", "4e", 0.1469, 0.2299, 0.0326], ["I", "4e", 0.2676, 0.5269, 0.3857], ["I", "4e", 0.3812, 0.6879, 0.8569], ["O", "4e", 0.1152, 0.5178, 0.1747], ["O", "4e", 0.1366, 0.1853, 0.27], ["O", "4e", 0.1562, 0.1611, 0.6247], ["O", "4e", 0.1704, 0.0576, 0.0233], ["O", "4e", 0.1725, 0.6124, 0.7589], ["O", "4e", 0.215, 0.7399, 0.4627], ["O", "4e", 0.4126, 0.218, 0.0163], ["O", "4e", 0.4408, 0.6156, 0.046], ["O", "4e", 0.4823, 0.0265, 0.8063]]}}, "values": {"volume_Å3_per_atom": 14.49, "density_g_per_cm3": 5.02, "formation_energy_eV_per_atom": -1.006, "band_gap_eV": 3.01, "least_direct_gap_eV": 3.01, "magnetic_order": "none"}, "notes_on_the_results": {"notes": ["Relaxed SrHI₃O₉: space group P2_1/c, 56 atoms in the primitive cell, 14.49 Å³ per atom, 5.02 g/cm³", "Neighbours: Sr has 9 O (8 at 2.50 to 2.69 and 1 at 3.06 Å) [1 more O at 3.43 Å]. H has 1 O at 1.02 Å, and faces 1 O at 1.63 Å (O–H···O 178°). I1 and I3 have 4 O (3 at 1.82 to 2.00 and 1 at 2.24 to 2.36 Å). I2 has 3 O (2 at 1.82 and 1 at 1.84 Å) [IO₃ trigonal pyramid]. O1 has 1 I at 1.82 Å and 2 Sr at 2.54 and 2.55 Å. O2 has 2 I at 1.87 and 2.36 Å and 1 Sr at 2.50 Å. O3 has 1 H at 1.63 Å on another atom, 1 I at 1.85 Å and 1 Sr at 2.69 Å. O4 and O9 have 1 I at 1.82 to 1.84 Å and 1 Sr at 2.64 to 2.67 Å. O5 has 1 H at 1.02 Å, 1 I at 2.00 Å and 1 Sr at 2.64 Å. O6 has 1 I at 1.83 Å. O7 has 2 I at 1.88 and 2.24 Å (121° apart). O8 has 1 I at 1.82 Å and 2 Sr at 2.53 and 3.06 Å.", "Formation energy: −1.006 eV per atom, from fcc Sr (space group Fm-3m), H₂ molecules, solid I₂ (space group Cmce) and O₂ molecules.", "Magnetism: no moments survive from a start with parallel spins.", "Band gap (vdW-DF3-opt2): 3.01 eV, direct, at the zone-boundary point k = (0.5, 0, 0). Here k is in the reciprocal axes of the conventional cell."]}, "run_times": {"this_calculation": ["The learned potential PET-MAD, first guess at the structure, which DFT may not use (56 atoms): 27 s on 4 vCPUs (AMD EPYC).", "VASP, vdW-DF3-opt2 single point, 2 runs (56 atoms): 7.6 min (8 k-points, spin-polarised, light settings) and 10 min (24 k-points) on 32 vCPUs (AMD EPYC).", "The learned potential PET-OMat, finite-difference Hessian to precondition DFT's relaxation (56 atoms): 18 s on 4 vCPUs (Intel Xeon).", "VASP, vdW-DF3-opt2 relaxation (56 atoms, 8 k-points, 4 steps): 14 min on 32 vCPUs (AMD EPYC).", "VASP, vdW-DF3-opt2 single point with band energies (56 atoms, 16 k-points, bands at 61 k-points): 27 min on 32 vCPUs (AMD EPYC).", "Together these used 32 vCPU-hours."]}}